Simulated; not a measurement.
{"step": "CH3CCHN(CH3)CH3* → CH3CCN(CH3)CH3* + H*", "face": "NiAl(110)", "about": "Part of a network of reactions for the thermal atomic layer deposition of NiAl on itself. The slab was cut from the crystal at rev-vdW-DF2's lattice (a = 2.881 Å), and is 6.2 Å thick, with its lowest 50% of atoms held and Al and Ni outermost. In rev-vdW-DF2 it had the lowest surface energy of 8 endings of 5 low-index faces that aren't polar, each in its smallest cell, at chemical potentials midway between those of the film's equilibria with its two neighbouring solids. In rev-vdW-DF2's tests of this slab with Cl, CO and an adatom, a finer k-mesh than the energies' moved an energy of adsorption by up to 0.02 eV (1.2%), a wider cell (where the site was the same) by 0.01 eV (1.1%), and more held layers by 0.04 eV (2.9%), where the percentages are of those energies' mean size.", "method": "Plane-wave PAW DFT in our DFT code. rev-vdW-DF2 made the structures and vibrations, from starts that learned potentials proposed, and r²SCAN+rVV10, optB88-vdW and RPBE are single points on those structures. optB88-vdW is close kin to rev-vdW-DF2, so their agreement shows little, and RPBE has no dispersion, so it binds large fragments too weakly. A star marks what is adsorbed. Each fragment is alone in its cell on a clean face, where a film that grows is crowded and rough. Energies are electronic, with no zero-point energy unless they say so. The slab is Al32Ni32, with its lowest 32 atoms held, in a cell of 0.94 nm² by 25 Å, with a dipole correction. Its k-mesh is 2×2 shifted for structures and 3×3 for energies, which are extrapolated from a Gaussian smearing of 0.2 eV. Each energy had a search for lower electronic states. rev-vdW-DF2's also tested for a magnet, and the other methods have spin only where it found one. Wavenumbers are with the slab held still, so by the reduced mass the stretch of a bond to one of its atoms is too low, by up to about half where that atom is much the lighter. Reactants and products are each at their lowest found, and apart, from runs that aren't among those timed here. Atoms count as bonded within 1.22 times the sum of their covalent radii plus 0.1 Å, and hollows of different stacking aren't told apart.", "search": "The learned potential PET-MAD began 18 scans and 40 guesses with the bonds half made, and refined the lowest, which it also tried at 24 other places. Another learned potential climbed from 32 copies of the lowest tops. DFT tried 1 of the lowest paths, and a lower one may exist. Moves between sites and conformers are taken to be faster than the step. One calculator jumped between all these structures, which is the likely cause of any warning on its trajectory's energy.", "known_errors": ["Against 15 barriers of small molecules on Ru, Rh, Ir and NiAl, derived from measurements (three are those of functionals that match molecular beams, one of them RPBE), the mean absolute error was 0.41 eV (46% of the mean size) in rev-vdW-DF2, 0.50 (55%) in r²SCAN+rVV10, 0.35 (39%) in optB88-vdW and 0.16 (18%) in RPBE. On average rev-vdW-DF2 put the 7 from the gas 0.56 eV (77%) too low, the 5 splittings on the surface 0.29 eV (31%) too low and the 3 recombinations 0.28 eV (22%) too high. In rev-vdW-DF2, 29 differences between them of over 0.2 eV (0.87 on average) were 58% off, and 86% had the right sign. So rev-vdW-DF2 missed our pass mark (0.2 eV and 25%, with differences under 50% off and 85% right in sign). RPBE met it. Trends between faces are barely tested. No measured case had a halogen, a precursor or a large ligand, or was on Mo or a silicide.", "A random 162 steps were searched again on PET-MAD alone, about three times as hard and from another seed. In rev-vdW-DF2 its top was over 0.1 eV lower (about 14% of a typical barrier) in 24, and that much higher in 11. Only 10 of the lower ones were converged saddles that lead to the products, and those were at most 0.5 eV lower.", "As a test of the program alone, VASP made r²SCAN+rVV10 single points on the same structures for 1099 steps of smaller fragments without spin. Its barriers differed from our DFT code's by a mean 0.004 eV (0.6% of their mean size), and by at most 0.03."], "outcome": "The top is a saddle that was converged on DFT's forces, with a negative curvature along its mode. DFT relaxations from its two sides gave the structures before and after it. Those could stop at 0.05 eV/Å, so either may be a shelf and no true minimum.", "top_above_the_reactants_eV": {"rev-vdW-DF2": 0.69, "r²SCAN+rVV10": 0.66, "optB88-vdW": 0.78, "RPBE": 0.69, "range": "0.12 eV, 17% of their mean size (0.12 eV without RPBE)"}, "reaction_energy_eV": {"rev-vdW-DF2": 0.05, "r²SCAN+rVV10": -0.04, "optB88-vdW": 0.12, "RPBE": 0.0, "range": "0.16 eV, of values near zero (0.16 eV without RPBE)", "signs": "differ"}, "rates": {"about": "By transition-state theory, at kT/h over the highest in free energy of the top and the two sides, with no tunnelling, diffusion or count of equivalent paths. Where two fragments meet, a constant is per site, and is to be multiplied by both coverages. The adsorbate's atoms vibrate harmonically on a rigid slab, with imaginary modes and those under 50 cm⁻¹ raised to that, which understates the entropy of what is loosely bound.", "°C": [200, 300, 400], "forward": {"rev-vdW-DF2_zero_point_change_to_the_top_eV": -0.15, "rev-vdW-DF2_prefactor_over_the_top_at_300_°C_per_s": "1.4e+13", "log10_rate_constant_per_s": {"rev-vdW-DF2": [7.3, 8.4, 9.2], "r²SCAN+rVV10": [7.6, 8.7, 9.4], "optB88-vdW": [6.4, 7.6, 8.5], "RPBE": [7.3, 8.4, 9.2], "range": [1.2, 1.1, 0.9], "range_without_RPBE": [1.2, 1.1, 0.9]}}, "backward": {"rev-vdW-DF2_zero_point_change_to_the_top_eV": 0.01, "rev-vdW-DF2_prefactor_over_the_top_at_300_°C_per_s": "4.3e+12", "log10_rate_constant_per_s": {"rev-vdW-DF2": [5.7, 6.9, 7.8], "r²SCAN+rVV10": [5.1, 6.4, 7.4], "optB88-vdW": [5.5, 6.7, 7.6], "RPBE": [5.2, 6.5, 7.4], "range": [0.6, 0.5, 0.4], "range_without_RPBE": [0.6, 0.5, 0.4]}}}, "in_rev-vdW-DF2": {"apart": {"CH3CCHN(CH3)CH3*": "C to 1 Al and 1 Ni; C to 1 Ni; N to 1 Al", "CH3CCN(CH3)CH3*": "C to 1 Al and 1 Ni; C to 1 Al and 2 Ni; N to 1 Al", "H*": "H to 1 Al and 2 Ni"}, "along_the_path": {"before": {"eV_against_the_top_on_the_structures_mesh": -0.29, "parting_C6–H7_Å": 1.16, "bonded": "C to 1 Al and 1 Ni; C to 1 Al and 2 Ni; H to 1 Ni; N to 1 Al"}, "top": {"eV_against_the_top_on_the_structures_mesh": 0.0, "parting_C6–H7_Å": 1.63, "bonded": "C to 1 Al and 1 Ni; C to 1 Al and 2 Ni; H to 1 Ni; N to 1 Al"}, "after": {"eV_against_the_top_on_the_structures_mesh": -0.62, "parting_C6–H7_Å": 2.98, "bonded": "C to 1 Al and 1 Ni; C to 1 Al and 2 Ni; H to 1 Al and 2 Ni; N to 1 Al"}}, "at_the_top": {"bonds_to_the_slab_Å": {"C5–Al(s)": [2.02], "C5–Ni(s)": [2.08], "C6–Ni(s)": [2.02, 2.11], "C6–Al(s)": [2.31], "H7–Ni(s)": [1.49], "N8–Al(s)": [2.11]}, "own_bonds_Å": {"C1–C5": 1.51, "C5–C6": 1.4, "C6–N8": 1.5, "N8–C9": 1.48, "N8–C13": 1.48}, "bader_charge_e": -1.3, "bader_charges_e": {"C1": 0.02, "C5": -0.68, "C6": -0.17, "N8": -1.1, "C9": 0.3, "C13": 0.29}, "work_function_eV": {"clean": 4.89, "with_it": 3.69}, "d_band_centre_of_the_bonded_atoms_when_clean_eV": -1.53, "largest_move_of_a_slab_atom_Å": 0.2, "wavenumbers_cm-1": "789i 103 120 129 160 163 208 227 260 275 293 322 383 411 445 544 600 660 746 889 953 978 1000 1050 1071 1135 1147 1201 1336 1353 1372 1400 1414 1421 1424 1437 1439 1456 1886 2905 2912 2925 2960 2982 2996 3001 3016 3028", "structure_Å": "C1 0.00 0.00 2.81; H2 -0.47 -0.54 3.66; H3 1.02 0.27 3.12; H4 -0.56 0.94 2.68; C5 -0.08 -0.84 1.56; C6 0.44 -2.12 1.35; H7 -0.84 -3.13 1.36; N8 1.50 -2.84 2.13; C9 1.03 -3.96 2.97; H10 1.89 -4.55 3.29; H11 0.34 -4.60 2.40; H12 0.49 -3.57 3.85; C13 2.42 -2.00 2.94; H14 1.96 -1.74 3.91; H15 2.66 -1.08 2.40; H16 3.34 -2.58 3.12; Al(s) -1.44 -0.64 0.08; Ni(s) 1.21 -0.76 -0.07; Al(s) 2.11 -3.19 0.14; Ni(s) -0.46 -3.24 -0.07"}}, "run_times": ["a search for a fragment's poses with the learned potential PET-MAD (80 atoms): 671 s on 16 vCPUs (AMD EPYC).", "a search for a step's saddles with the learned potential PET-MAD (80 atoms): 950 s on 16 vCPUs (AMD EPYC).", "rev-vdW-DF2 search for a saddle and its ends in our DFT code, with the learned potential PET-MAD choosing the steps (80 atoms): 290 s on 16 vCPUs (AMD EPYC).", "rev-vdW-DF2 relaxation of a slab in our DFT code (64 atoms): 23 s on 16 vCPUs (AMD EPYC).", "rev-vdW-DF2 single point on a slab in our DFT code, with a search for lower electronic states, 3 runs (64 to 80 atoms): 12 to 255 s each on 16 vCPUs (AMD EPYC).", "r²SCAN+rVV10 single point on a slab in our DFT code, with a search for lower electronic states, 2 runs (64 to 80 atoms): 68 to 188 s each on 16 vCPUs (AMD EPYC).", "optB88-vdW single point on a slab in our DFT code, with a search for lower electronic states, 2 runs (64 to 80 atoms): 25 to 43 s each on 16 vCPUs (AMD EPYC).", "RPBE single point on a slab in our DFT code, with a search for lower electronic states, 2 runs (64 to 80 atoms): 17 to 28 s each on 16 vCPUs (AMD EPYC).", "searches for saddles and their ends with a learned potential, and not DFT (80 atoms): 20 s on one shared H100.", "rev-vdW-DF2 force constants of an adsorbate by finite differences in our DFT code, 3 runs (80 atoms): 369 to 473 s each on 16 vCPUs (AMD EPYC)."]}